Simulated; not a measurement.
{"formula": "Li8CoO5F", "space_group": "P1", "property": "refractive index and optical absorption", "method": {"name": "r²SCAN+U by independent particles, moved to HSE06's gap, without excitons, local fields, phonons or spin–orbit coupling", "program": "dft", "known_error": "We have no test on magnets, and in our tests on 54 other crystals with direct gaps over 1.2 eV, it missed the refractive index measured below the gap by 3% on average."}, "notes": ["In a magnet one shift for all transitions is crude, and those within an ion's own shell, which colour many such crystals, are missing.", "The onsets share the error of HSE06's gap. In our tests on 44 magnetic insulators of 3d metals, HSE06 missed the measured gap, mostly an edge of absorption, by 0.7 eV on average, and was usually too wide.", "Coordinates of k are in the reciprocal axes of the conventional cell.", "The remaining notes are on the crystal's structure and ground state.", "In our tests on oxides, the gap in r²SCAN with a U missed measured ones by 0.5 eV on average, and was about as often too wide as too narrow.", "r²SCAN+U can choose the wrong magnetic order, or give one to a crystal that really has none."], "caution": "Some of these results are doubtful; see the notes after them.", "structure": {"cell": {"a": 5.482, "b": 5.512, "c": 10.735, "alpha": 89.65, "beta": 90.09, "gamma": 60.19}, "sites": [["Li", "1a", 0, 0, 0], ["Li", "1a", 0.004, 0.6732, 0.1513], ["Li", "1a", 0.27, 0.0643, 0.1529], ["Li", "1a", 0.3025, 0.3535, 0.6524], ["Li", "1a", 0.3181, 0.7073, 0.8108], ["Li", "1a", 0.3228, 0.707, 0.2946], ["Li", "1a", 0.3428, 0.3955, 0.0014], ["Li", "1a", 0.3633, 0.0185, 0.501], ["Li", "1a", 0.599, 0.7462, 0.0031], ["Li", "1a", 0.6251, 0.3608, 0.5003], ["Li", "1a", 0.647, 0.0444, 0.3107], ["Li", "1a", 0.6557, 0.0454, 0.7946], ["Li", "1a", 0.6682, 0.398, 0.1516], ["Li", "1a", 0.6904, 0.6953, 0.6511], ["Li", "1a", 0.9649, 0.0884, 0.6523], ["Li", "1a", 0.9706, 0.7618, 0.5032], ["Co", "1a", 0.9782, 0.3843, 0.8661], ["Co", "1a", 0.9855, 0.3839, 0.3661], ["O", "1a", 0.3047, 0.0509, 0.3276], ["O", "1a", 0.3135, 0.3725, 0.8275], ["O", "1a", 0.3147, 0.7121, 0.0913], ["O", "1a", 0.6536, 0.0453, 0.5913], ["O", "1a", 0.6601, 0.7036, 0.8286], ["O", "1a", 0.6644, 0.369, 0.3263], ["O", "1a", 0.983, 0.7039, 0.3286], ["O", "1a", 0.9799, 0.3813, 0.052], ["O", "1a", 0.9849, 0.3827, 0.552], ["O", "1a", 0.995, 0.0506, 0.8265], ["F", "1a", 0.321, 0.7127, 0.5857], ["F", "1a", 0.6496, 0.0436, 0.0857]], "relaxed_in": "r²SCAN+U (U = 2.3 eV on Co)", "starting_structure": "a calculated one from the Materials Project"}, "values": {"refractive_index_at_long_wavelengths": 1.68, "electronic_permittivity": 2.82, "refractive_index_at_589_nm": 1.72, "refractive_index_at_589_nm_by_polarisation": {"at 12° from c": 1.69, "along a": 1.73, "at 30° from b": 1.74}, "birefringence_at_long_wavelengths": 0.041, "birefringence_at_589_nm": 0.049, "abbe_number": 24, "onset_of_direct_absorption_at_1_per_μm_eV": 3.47, "onset_above_band_gap_eV": 0.08, "onset_of_direct_absorption_at_10_per_μm_eV": 3.87, "direct_absorption_at_589_nm_per_μm": 0, "efficiency_of_an_ideal_solar_cell_0.5_μm_thick_by_direct_absorption_percent": 0.7}, "ground_state": {"method": "r²SCAN+U", "program": "dft", "energy_above_hull_meV_per_atom": 53, "magnetic_order": "ferrimagnetic"}, "notes_on_the_results": {"notes": ["Every transition is moved up by 1.36 eV, which makes the least direct gap 3.39 eV, as in HSE06. That is also its band gap.", "The transition across r²SCAN+U's least direct gap, at the zone-boundary point k = (0.5, 0.5, 0.5), is forbidden or nearly so: its Kane energy 2|p|²/m is under 0.01 eV. No transition at that point up to 3.0 eV higher has a mean Kane energy of 1 eV.", "Some polarisation reaches 1 per μm at 3.42 eV, but from 3.56 to 3.80 eV none does, and only at 4.12 eV do they all. The first polarisation lies at 11° from a and the last at 36° from c, 71° apart. In between, the strongest absorption falls back to 0.09 per μm, at 3.60 eV.", "Up to 10 eV, the mean ε₂, smoothed by 0.1 eV, has 5 peaks, of which the lowest in energy and the most prominent are 0.46 at 3.9 eV, 1.4 at 5.2 eV, 1.8 at 6.4 eV and 1.8 at 7.5 eV.", "A weaker band lies below the main absorption, and the onset at 1 per μm may be either's.", "The remaining notes are on the crystal's structure and ground state.", "Its opposed Co moments are equal, as in an antiferromagnet, and it counts as ferrimagnetic only because no symmetry relates their sites."]}, "run_times": {"this_property": ["HSE06 single point with band energies (30 atoms, 32 k-points, bands at 5 k-points, spin-polarised): 90 s on 16 vCPUs (Intel Xeon).", "r²SCAN+U single point with independent-particle optics (30 atoms, 168 k-points, 159 bands, k·p interpolation between the k-points, spin-polarised): 1.7 min on 16 vCPUs (AMD EPYC).", "r²SCAN+U single point with independent-particle optics (30 atoms, 168 k-points, 1 k-point for the optics, 49 empty bands, spin-polarised): 4.0 min on 16 vCPUs (Intel Xeon).", "Together these used 1.9 vCPU-hours."]}}